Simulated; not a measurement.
{"formula": "Sr5Ge3", "space_group": "I4/mcm", "property": "electric field gradients and quadrupole couplings", "method": {"name": "r²SCAN", "program": "dft", "known_error": "In our tests on 74 crystals, 83 quadrupole couplings of various elements lay typically 10% from the measured ones, and within 25% four times in five, though small ones can be far off."}, "notes": ["The gradients are for atoms at rest. Vzz is the tensor's principal value of largest size. A coupling is the size of eQVzz/h, for the isotope's tabulated quadrupole moment Q (Stone, IAEA, INDC(NDS)-0833, 2021). A site's number counts its element's sites in the structure's order."], "caution": "Some of these results are doubtful; see the notes after them.", "values": {"sites": {"Sr1": {"Vzz_1e21_V_per_m2": 9.25, "asymmetry": 0.0, "isotope": "87Sr", "quadrupole_coupling_size_MHz": 68.2, "highest_NQR_line_MHz": 11.4}, "Sr2": {"Vzz_1e21_V_per_m2": 4.11, "asymmetry": 0.07, "isotope": "87Sr", "quadrupole_coupling_size_MHz": 30.3, "highest_NQR_line_MHz": 5.05}, "Ge1": {"Vzz_1e21_V_per_m2": -1.2, "asymmetry": 0.0, "Vzz_axis": "along c", "isotope": "73Ge", "quadrupole_coupling_size_MHz": 5.69, "highest_NQR_line_MHz": 0.948}, "Ge2": {"Vzz_1e21_V_per_m2": 11.3, "asymmetry": 0.15, "Vzz_axis": "at right angles to c (towards a neighbouring Ge)", "isotope": "73Ge", "quadrupole_coupling_size_MHz": 53.4, "highest_NQR_line_MHz": 8.88}}}, "structure": {"cell": {"a": 8.159, "c": 15.805}, "sites": [["Sr", "4c", 0, 0, 0], ["Sr", "16l", 0.1797, 0.6797, 0.1393], ["Ge", "4a", 0, 0, 0.25], ["Ge", "8h", 0.387, 0.887, 0]], "relaxed_in": "r²SCAN", "starting_structure": "a measured one from the Crystallography Open Database"}, "ground_state": {"method": "r²SCAN", "program": "dft", "energy_above_hull_meV_per_atom": 7, "magnetic_order": "none"}, "notes_on_the_results": {"notes": ["By Löwdin's projections, Ge1's p orbital along the axis of Vzz holds 1.12 electrons, and the two across it 1.11 each on average; Ge2's p orbital along the axis of Vzz holds 0.87 electrons, and the two across it 1.17 each on average. These counts move charge from anions to cations, so they compare only between sites with like neighbours, and to about 0.03 electron. In our tests such counts followed large changes of a gradient, but not always those of about 10%.", "At Sr1 and Sr2, a coarser mesh of k-points may change the gradient by up to a quarter, or by 0.04 × 10²¹ V/m² where it is small."]}, "run_times": {"this_property": ["r²SCAN single point with electric field gradients, 2 runs (16 atoms): 10 s (200 k-points) and 15 s (392 k-points) on 16 vCPUs (AMD EPYC).", "r²SCAN single point (16 atoms, 200 k-points): 16 s on 16 vCPUs (AMD EPYC).", "Together these used 11 vCPU-minutes."]}}